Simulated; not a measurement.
{"material": "Al0.75Sc0.25N with Mg on 8.33% of the cation sites and Ti on 8.33% of the cation sites, stress-free", "series": ["Wurtzites with 4 Mg on cation sites and 4 Ti on cation sites, in a cell of 48 formula units, stress-free: the host changes", "Al0.75Sc0.25N with n Mg on cation sites and n Ti on cation sites, in a cell of 48 formula units, stress-free: the number n changes", "Al0.75Sc0.25N with 4 X on cation sites and 4 Ti on cation sites, in a cell of 48 formula units, stress-free: the element X changes", "Al0.75Sc0.25N with 4 Mg on cation sites and 4 X on cation sites, in a cell of 48 formula units, stress-free: the element X changes"], "method": "Plane-wave PAW DFT in our DFT code, with static nuclei, in a neutral periodic cell of 48 formula units, Al28Sc12Ti4Mg4N48. Structures were searched with the learned potential PET-MAD, which also proposed the steps, and relaxed on r²SCAN+rVV10's forces at the k-point (¼, ¼, ¼). Values in r²SCAN, PBEsol and LDA are each relaxed again in that functional, on its own lattice, and HSE06's are single points on the r²SCAN+rVV10 structures. Energies, gaps and charges are taken on four k-points that include Γ, after a search for lower electronic states, which also tries spin in the main method, and in the others if the gap is narrow. A gap is between the last filled and the first empty level there, a defect's included. The smooth cutoff is centred at 570 eV, or 510 eV in HSE06. The cell's size and c/a are free, and it keeps its hexagonal shape. The cations are in one fixed quasi-random arrangement. Coordinations are Hoppe's effective ones, with their weighted bond lengths. The dopants' and vacancies' sites aren't searched again in the reversed state, so it can differ in energy. Uniform reversal is a climbing elastic band on which the columns of atoms along c are held in step. The atoms are otherwise free. A barrier is its top over the starting state. That top wasn't tested for a second unstable direction, so a lower way may lie beside it. The polarisation is half the charge that a reversal moves along c, by Berry phases. Those phases, and the images' and the reversed state's energies, are at (¼, ¼, ¼). The steepest slope is the field along c at which the band's own path would run downhill throughout. Nothing is relaxed in a field, so it only estimates the intrinsic coercive field. Real films switch by nuclei and moving walls, at lower fields. The free path holds no atoms, and its barrier depends on the cell's size. It was searched with PET-MAD, on which its way between the saddles rests. The other methods have only the saddle that is highest in the main one.", "known_errors": ["The checks against measurements give mean differences, for r²SCAN+rVV10 unless another method is named. Our marks were set beforehand. A value's is in brackets, and changes between compositions or stresses have to be within 50% of their size, with 80% going the right way.", "The polarisation, against the remanent one of AlScN, AlBN, AlYN, AlGdN, GaScN and ZnMgO films: 7% off on 15 values (mark 10%); the changes are 37% off; 6 of 6 go the right way. This met our marks.", "The steepest slope of a uniform reversal's energy against its polarisation, in stress-free cells, against alloy films' coercive fields: 4.0 times as large on 9 values (mark 50%). This missed our marks. In clamped AlScN it's 6 times. Films switch by nuclei and moving walls.", "That slope's relative changes, against those of coercive fields: the changes are 39% off; 12 of 14 go the right way. This met our marks.", "Barriers have no measured values. Other dopants weren't checked, nor the effects of vacancies.", "VASP's r²SCAN+rVV10 differs by 1% on 6 barriers (of 228 meV per formula unit on average).", "In undoped crystals, on 24 barriers (of 409 meV per formula unit on average), the differences from the RPA are 3% for r²SCAN+rVV10, 4% for r²SCAN, 8% for PBEsol, 4% for LDA and 2% for HSE06.", "The free path is searched twice, the second time harder, and the lower sound one is kept. ", "Our DFT code warns that the Berry phases' mesh is coarse, but 2×2×4 k-points changed 7 polarisations by 0.2% at most.", "Another quasi-random arrangement of the dopants changed 12 uniform barriers by 4% on average, and 19 meV per formula unit at most."], "starting_state": {"r²SCAN+rVV10": {"a_A": 3.27, "c_A": 4.978, "c_over_a": 1.522, "mean_u": 0.3966, "least_and_most_buckling_of_a_column_A": [0.3, 0.63], "volume_per_cation_site_A3": 23.05, "by_element": {"Al": {"coordination": 3.9, "bond_A": 1.901, "bader_charge_e": 2.49}, "Ti": {"coordination": 4.0, "bond_A": 1.924, "bader_charge_e": 2.04}, "Sc": {"coordination": 4.0, "bond_A": 2.081, "bader_charge_e": 1.89}, "Mg": {"coordination": 3.9, "bond_A": 2.069, "bader_charge_e": 1.7}, "N": {"coordination": 3.8, "bond_A": 1.943, "bader_charge_e": -2.24}}}, "gap_eV": {"r²SCAN+rVV10": 2.22, "HSE06": 3.1}}, "uniform_reversal": {"by the layered hexagonal structure": {"motion": "Each buckled layer flattens, and buckles the other way.", "barrier_meV_per_formula_unit": {"r²SCAN+rVV10": 55.7, "r²SCAN": 64.4, "PBEsol": 32.9, "LDA": 25.7, "HSE06": 56.0}, "polarisation_uC_per_cm2": {"r²SCAN+rVV10": 108.4, "r²SCAN": 109.5, "PBEsol": 105.5, "LDA": 104.7}, "steepest_slope_as_a_field_there_and_back_MV_per_cm": {"r²SCAN+rVV10": [9.5, 8.1], "r²SCAN": [10.8, 9.5], "PBEsol": [6.1, 5.1], "LDA": [5.1, 4.0]}, "reversed_state's_energy_meV_per_formula_unit": {"r²SCAN+rVV10": 11.2, "r²SCAN": 11.2, "PBEsol": 10.2, "LDA": 10.1}, "r²SCAN+rVV10": {"anions'_mean_travel_against_the_cations_A": 1.024, "effective_charge_of_an_anion_over_that_travel_e": -3.05, "images": {"charge_switched_uC_per_cm2": [0.0, 7.4, 16.8, 29.2, 45.8, 63.2, 108.9, 155.0, 170.6, 185.8, 198.9, 208.9, 216.8], "energy_meV_per_formula_unit": [0.0, 5.0, 17.3, 33.1, 46.9, 51.1, 43.4, 55.2, 51.9, 41.3, 27.0, 15.8, 11.2], "largest_force_left_eV_per_A": 0.05}}, "top": {"r²SCAN+rVV10": {"a_A": 3.39, "c_A": 4.443, "c_over_a": 1.311, "mean_u": 0.5407, "least_and_most_buckling_of_a_column_A": [-0.22, -0.11], "volume_per_cation_site_A3": 22.11, "by_element": {"Al": {"coordination": 4.0, "bond_A": 1.933, "bader_charge_e": 2.5}, "Ti": {"coordination": 4.3, "bond_A": 1.966, "bader_charge_e": 2.06}, "Sc": {"coordination": 4.6, "bond_A": 2.105, "bader_charge_e": 1.88}, "Mg": {"coordination": 4.4, "bond_A": 2.091, "bader_charge_e": 1.7}, "N": {"coordination": 4.0, "bond_A": 1.978, "bader_charge_e": -2.25}}}, "gap_eV": {"r²SCAN+rVV10": 1.55, "HSE06": 2.39}}}}, "lowest_free_path_found": {"search": "PET-MAD relaxed 10 paths, towards 1 reversed state. The one that was kept, by its r²SCAN+rVV10 top, began as the route by the layered hexagonal structure, taken as a moving front. It has 2 high summits in PET-MAD, of which r²SCAN+rVV10 refined 1.", "barrier_meV_per_formula_unit": {"r²SCAN+rVV10": 45.9, "r²SCAN": 54.3, "PBEsol": 25.4, "HSE06": 46.3}, "r²SCAN+rVV10": {"barrier_eV_per_cell": 2.2, "barrier_over_the_lowest_uniform_one": 0.82, "columns_at_the_top": {"under a fifth of the way": 0, "on their way": 24, "over four fifths of the way": 0}}, "top": {"r²SCAN+rVV10": {"a_A": 3.396, "c_A": 4.416, "c_over_a": 1.3, "mean_u": 0.5322, "least_and_most_buckling_of_a_column_A": [-0.28, 0.06], "volume_per_cation_site_A3": 22.05, "by_element": {"Al": {"coordination": 4.1, "bond_A": 1.935, "bader_charge_e": 2.51}, "Ti": {"coordination": 4.4, "bond_A": 1.974, "bader_charge_e": 2.06}, "Sc": {"coordination": 4.7, "bond_A": 2.115, "bader_charge_e": 1.89}, "Mg": {"coordination": 4.7, "bond_A": 2.109, "bader_charge_e": 1.7}, "N": {"coordination": 4.1, "bond_A": 1.984, "bader_charge_e": -2.25}}}, "gap_eV": {"r²SCAN+rVV10": 1.52, "HSE06": 2.36}}}, "changes": {"from": "AlN with Sc on 25% of the cation sites, stress-free", "the barrier to uniform reversal by the layered hexagonal structure, in meV per formula unit": {"r²SCAN+rVV10": -61.7, "r²SCAN": -62.4, "PBEsol": -52.5, "LDA": -54.1, "HSE06": -59.3, "methods_agree_on_the_sign": "yes"}, "the barrier on the lowest free path found, in meV per formula unit": {"r²SCAN+rVV10": -29.3, "r²SCAN": -18.9, "PBEsol": -46.0, "HSE06": -26.0, "methods_agree_on_the_sign": "yes among these, but there is no value in LDA"}, "the polarisation that reverses by the layered hexagonal structure, in μC/cm²": {"r²SCAN+rVV10": -8.5, "r²SCAN": -7.8, "PBEsol": -10.1, "LDA": -11.9, "methods_agree_on_the_sign": "yes"}}, "r²SCAN+rVV10_structure_at_the_top_by_the_layered_hexagonal_structure": {"cell_A": [[10.17, 0.0, 0.0], [0.0, 11.743, 0.0], [0.0, 0.0, 8.886]], "fractional_positions": {"Al": "0.9964 0.0010 0.9634; 0.1572 0.2499 0.9608; 0.9983 0.1626 0.2075; 0.1672 0.4110 0.2008; 0.9991 0.0001 0.4597; 0.9950 0.1608 0.7167; 0.9967 0.5004 0.9773; 0.1607 0.9232 0.2154; 0.0001 0.5023 0.4484; 0.1605 0.7521 0.4540; 0.9973 0.6715 0.7085; 0.1577 0.9176 0.7085; 0.3285 0.1702 0.2073; 0.4960 0.4141 0.2039; 0.5059 0.2538 0.4548; 0.3315 0.4985 0.9601; 0.5042 0.7499 0.9632; 0.5034 0.9203 0.2170; 0.5003 0.7509 0.4619; 0.5060 0.9185 0.7070; 0.8386 0.2460 0.9565; 0.6742 0.1612 0.2281; 0.8343 0.2468 0.4694; 0.6698 0.1606 0.6974; 0.8349 0.7539 0.9688; 0.8366 0.9194 0.2270; 0.6662 0.4974 0.4554; 0.8367 0.9210 0.6951", "Ti": "0.1599 0.2499 0.4661; 0.1544 0.4173 0.7267; 0.8378 0.4167 0.7155; 0.6743 0.6738 0.7148", "Sc": "0.1534 0.7521 0.9748; 0.3295 0.9959 0.9688; 0.5093 0.2472 0.9801; 0.3325 0.9978 0.4655; 0.3342 0.1686 0.7238; 0.5094 0.4141 0.7268; 0.3338 0.6672 0.2161; 0.3324 0.4944 0.4687; 0.3287 0.6761 0.7163; 0.6759 0.9960 0.9710; 0.8352 0.4059 0.2134; 0.6685 0.6719 0.2138", "Mg": "0.9966 0.6682 0.2182; 0.6690 0.9986 0.4612; 0.6728 0.5031 0.9754; 0.8389 0.7520 0.4589", "N": "0.0018 0.0061 0.2355; 0.1609 0.2492 0.2359; 0.0004 0.1638 0.4907; 0.1485 0.4107 0.4959; 0.9990 0.0023 0.7349; 0.1488 0.2526 0.7352; 0.9990 0.1666 0.9800; 0.1632 0.4153 0.9763; 0.0133 0.4920 0.2308; 0.1664 0.7634 0.2333; 0.0117 0.6571 0.4910; 0.1542 0.9135 0.4827; 0.9966 0.5057 0.7406; 0.1522 0.7592 0.7339; 0.9840 0.6575 0.9763; 0.1522 0.9251 0.9895; 0.3321 0.0070 0.2308; 0.4978 0.2479 0.2329; 0.3333 0.1841 0.4835; 0.5117 0.4121 0.4881; 0.3311 0.9907 0.7293; 0.5160 0.2405 0.7382; 0.3180 0.1760 0.9847; 0.4914 0.4220 0.9816; 0.3287 0.4824 0.2329; 0.4986 0.7624 0.2384; 0.3316 0.6740 0.4812; 0.5001 0.9075 0.4859; 0.3206 0.4935 0.7340; 0.5111 0.7579 0.7344; 0.3415 0.6606 0.9780; 0.4993 0.9064 0.9879; 0.6665 0.9999 0.2298; 0.8403 0.2348 0.2480; 0.6664 0.1770 0.4758; 0.8374 0.4174 0.4878; 0.6703 0.0007 0.7295; 0.8329 0.2435 0.7238; 0.6870 0.1710 0.9985; 0.8478 0.4044 0.9769; 0.6562 0.4905 0.2366; 0.8328 0.7615 0.2298; 0.6558 0.6580 0.4918; 0.8453 0.9238 0.4803; 0.6860 0.5052 0.7342; 0.8361 0.7577 0.7355; 0.6684 0.6781 0.9747; 0.8492 0.9125 0.9904"}}, "notes_on_the_results": {"doubts": ["In LDA no saddle was found near the free path's top, so it has no value there."]}, "run_times": ["one route's r²SCAN+rVV10 relaxations and elastic bands in our DFT code, with starts and steps from PET-MAD (96 atoms): 620 s on 8 vCPUs (AMD EPYC 9755).", "a search for paths with PET-MAD, and its r²SCAN+rVV10 saddles in our DFT code, 2 runs (96 atoms): 2,746 to 7,131 s each on 16 vCPUs (AMD EPYC 9755).", "r²SCAN+rVV10 single points in our DFT code, with a search for lower electronic states and Bader charges (96 atoms): 848 s on 8 vCPUs (AMD EPYC 9755).", "the phases, bands and saddle relaxed again in r²SCAN, in our DFT code, with steps from PET-MAD (96 atoms): 512 s on 8 vCPUs (AMD EPYC 9755).", "r²SCAN single points in our DFT code, with a search for lower electronic states (96 atoms): 361 s on 8 vCPUs (AMD EPYC 9755).", "the phases, bands and saddle relaxed again in PBEsol, in our DFT code, with steps from PET-MAD (96 atoms): 438 s on 8 vCPUs (AMD EPYC 9755).", "PBEsol single points in our DFT code, with a search for lower electronic states (96 atoms): 100 s on 8 vCPUs (AMD EPYC 9755).", "the phases, bands and saddle relaxed again in LDA, in our DFT code, with steps from PET-MAD (96 atoms): 564 s on 8 vCPUs (AMD EPYC 9755).", "LDA single points in our DFT code, with a search for lower electronic states (96 atoms): 83 s on 8 vCPUs (AMD EPYC 9755).", "HSE06 single points in our DFT code, with a search for lower electronic states (96 atoms): 72 s on one H100.", "r²SCAN+rVV10 single points in our DFT code, with a search for lower electronic states and Berry phases (96 atoms): 623 s on 8 vCPUs (AMD EPYC 9755).", "r²SCAN single points in our DFT code, with a search for lower electronic states and Berry phases (96 atoms): 653 s on 8 vCPUs (AMD EPYC 9755).", "PBEsol single points in our DFT code, with a search for lower electronic states and Berry phases (96 atoms): 149 s on 8 vCPUs (AMD EPYC 9755).", "LDA single points in our DFT code, with a search for lower electronic states and Berry phases (96 atoms): 100 s on 8 vCPUs (AMD EPYC 9755)."]}